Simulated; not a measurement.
{"formula": "HgTcF6", "space_group": "C2/m", "property": "magnetic ground state among collinear orders", "method": {"name": "r²SCAN+rVV10", "program": "dft", "known_error": "On insulators without a U in our tests, it told rightly whether a magnet has a net moment or is an antiferromagnet in 124 of 135, missed measured ordered moments by 0.4 μB on average, and gave an order to 9 of 22 that really have none. Its competing phases and elements may have used any of our builds. Put on one zero, their energies agreed within 0.13 meV per atom in nine of ten, but about one magnetic run in fifty ended in another state."}, "notes": ["The moments are spins alone, and a site's is that within a sphere whose radius is about 0.4 of its atom's shortest bond. That holds only a third to three quarters of a 4d or 5d ion's spin.", "A label such as F1 counts that element's sites, in the structure's order.", "The values with spin–orbit coupling rest on a further run, with no atom moved and the spins started along c. All the others leave it out.", "Without a U, the gap in r²SCAN+rVV10 of a compound with moments on an open d shell can be several times too narrow."], "caution": "Some of these results are doubtful; see the notes after them.", "values": {"magnetic_order": "antiferromagnetic", "kind_of_order_is_decided_in_this_method": true, "net_moment_μB_per_formula_unit": 0.0, "site_moments_μB": {"Tc": [1.7, -1.7], "F1": [0.07, -0.07], "F2": [0.05, -0.05]}, "with_spin_orbit": {"sizes_of_spin_moments_μB": {"Tc": 1.7}}, "without_it_on_the_same_k_points": {"sizes_of_spin_moments_μB": {"Tc": 1.7}}, "list_of_orders": [{"order": "the ground state's order (spins opposed in none of the Tc–Tc pairs at 4.79 Å and all at 5.09 Å)", "energy_meV_per_magnetic_atom": -2.6}, {"order": "spins opposed in all of the Tc–Tc pairs at 4.79 Å and all at 5.09 Å", "energy_meV_per_magnetic_atom": -1.6}, {"order": "spins opposed in half of the Tc–Tc pairs at 4.79 Å and none at 5.09 Å", "energy_meV_per_magnetic_atom": -0.4}, {"order": "spins opposed in half of the Tc–Tc pairs at 4.79 Å and all at 5.09 Å", "energy_meV_per_magnetic_atom": -0.3}, {"order": "parallel spins", "energy_meV_per_magnetic_atom": 0}]}, "structure": {"cell": {"a": 5.541, "b": 7.826, "c": 5.091, "beta": 100.27}, "sites": [["Hg", "2a", 0, 0, 0], ["Tc", "2d", 0, 0.5, 0.5], ["F", "4i", 0.2153, 0, 0.6702], ["F", "8j", 0.1683, 0.3369, 0.7564]], "relaxed_in": "r²SCAN+rVV10", "starting_structure": "a calculated one from the Alexandria database"}, "ground_state": {"method": "r²SCAN+rVV10", "program": "dft", "energy_above_hull_meV_per_atom": 0}, "notes_on_the_results": {"notes": ["By their coarse meshes of k-points, the list's energies can be several meV off.", "Spins are parallel out to 4.79 Å, and opposed in all of the Tc–Tc pairs at 5.09 Å and in none at 5.54 Å. The spins form alternating (001) layers, 5.0 Å apart.", "This is the lowest state found from 12 collinear starts. The list's distances and energies, per Tc, are from rougher runs with fewer k-points, on the structure relaxed from parallel spins. With the two compared states relaxed and with the full k-points, this state lies 2.6 meV per Tc below parallel spins. The list leaves out further states, from −0.2 up."]}}